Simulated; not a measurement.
{"material": "amorphous Y₀.₆Zr₀.₄O₁.₇ on Si", "family": "amorphous insulators on silicon, germanium and other cubic channels", "design": {"channel": "Si", "host": "Y", "guest": "Zr", "share": 0.4, "nitrogen": 0}, "what": "one periodic stack of amorphous Y₀.₆Zr₀.₄O₁.₇ and Si(001), with two interfaces", "formula": "Y24Zr16O84Si88", "method": "A stack is periodic, with two abrupt interfaces on Si(001), and has no native oxide, interlayer, hydrogen or fixed charge. The insulator has just enough extra anions to take the electrons of the faces' cut bonds. The insulator was melted and quenched between the faces by the learned potential PET-MAD, with every mass set to 25 u, under restraints that keep the channel whole, its back bonds free of anions, the anions apart and the film unpolarised. Then r²SCAN relaxed it for up to about eight steps at one k-point, with the channel's inner planes held, and lined up the two sides by the potentials at their atoms. The insulator's edges are medians over 6 cells of the glass alone, which PET-MAD quenched and r²SCAN relaxed. They are from PBE0 with 1/ε∞ of exact exchange, in one snapshot of PET-MAD's zero-point and 300 K vibrations. The channel's edges are HSE06's at r²SCAN's lattice, with the valence edge raised as spin–orbit coupling raises r²SCAN's. The code is our DFT code, but for the channel's lattice and spin–orbit shift and the glass's ε∞, which are VASP's.", "check_against_measurements": {"summary": "This method failed its check, against internal photoemission from one group on 12 channels and photoemission from seven groups on silicon. Between channels, a change in the insulator's conduction edge over the channel's valence edge was 0.68 eV off (root mean square), where 0.5 was allowed and predicting no change gives 0.70. A change of insulator was 0.69 eV off for electrons, against 0.64, and 0.87 for holes, against 0.92. Without silica, both were about twice as far off as predicting no change. Against internal photoemission, the conduction edges of insulators other than silica lay 0.5 eV too low on silicon, on average, and 0.5 eV too high on germanium. Barriers for holes were 0.7 eV too high on average, and Al₂O₃'s and HfO₂'s on silicon 0.9 to 2.3 eV too high. Nine of the alloy channels weren't compared, SiGe among them. The channel's gap, which the barrier for electrons subtracts, is unchecked, as are the density, the permittivity and the bonds.", "properties": {}}, "caveats": ["The potential feels no long-range field, and it sets where the ions near the interface end up, and so the interface's dipole. Melting eight pairs again in r²SCAN moved their mean barriers by up to 0.7 eV, and the standard errors leave that out.", "A stack has a gap if r²SCAN gives it over 0.3 eV at its one k-point. The others are averaged in, and the mean is unsound if they are the majority.", "By our own rule, a cell is partly crystallised if its cations' strongest Bragg peak is over half a perfect crystal's. Glassy ones have 0.15 to 0.4 of it, and some lie between.", "The hybrid's gaps of these glasses can miss those of real films by about 2 eV either way. Silica's is 9.9 eV against a measured 8.9 (Afanas'ev and Stesmans, 2000)."], "against_photoemission": "This very pair wasn't compared. In the check's Y₂O₃ on Si, the insulator's conduction edge over the channel's valence edge is 0.13 eV below the median of 2 series of measurements (whose values span 0.4 eV), and the barrier for holes is 0.14 eV below the median of 2 series of measurements (whose values span 0.8 eV). This design may miss by another amount.", "this_stack": {"electron_barrier_ev": 1.888, "hole_barrier_ev": 2.827, "r2scan_gap_at_one_k_point_ev": 1.251}, "mean_of_all_stacks": {"electron_barrier_ev": 1.809, "hole_barrier_ev": 2.905, "percent_with_a_gap": 90.0}, "partly_crystallised": false, "strongest_bragg_peak_of_the_cations": 0.272, "mean_atom_of_the_channel_faces": {"bonds_to_insulator_anions": 2.0, "bonds_to_insulator_cations": 0.0, "bonds_along_the_face": 0.0, "share_with_under_four_bonds": 0.0}, "largest_force_left_ev_angstrom": 0.075, "quench_ps": 13.8, "structure_from_learned_potential": {"lattice_angstrom": [[10.88, 0.0, 0.0], [0.0, 10.88, 0.0], [0.0, 0.0, 30.528]], "sites_fractional": [["Si", 0.9691, 0.9754, 0.4436], ["Si", 0.2674, 0.2543, 0.4452], ["Si", 0.0167, 0.5244, 0.4425], ["Si", 0.2311, 0.7274, 0.4431], ["Si", 0.5219, 0.0195, 0.4487], ["Si", 0.7395, 0.2222, 0.4519], ["Si", 0.4639, 0.4706, 0.4447], ["Si", 0.7634, 0.7682, 0.445], ["Si", 0.1216, 0.3687, 0.4032], ["Si", 0.3797, 0.12, 0.4009], ["Si", 0.1219, 0.8746, 0.4014], ["Si", 0.3703, 0.6176, 0.3985], ["Si", 0.6288, 0.3713, 0.4074], ["Si", 0.8682, 0.1213, 0.4006], ["Si", 0.6217, 0.8758, 0.4021], ["Si", 0.8731, 0.6293, 0.3998], ["Si", 0.9977, 0.2465, 0.3576], ["Si", 0.2495, 0.9991, 0.3571], ["Si", 0.9997, 0.7504, 0.3554], ["Si", 0.2436, 0.4936, 0.3556], ["Si", 0.5036, 0.2522, 0.3579], ["Si", 0.7454, 0.9975, 0.3558], ["Si", 0.4991, 0.7484, 0.3572], ["Si", 0.7466, 0.4979, 0.3586], ["Si", 0.125, 0.125, 0.3118], ["Si", 0.375, 0.375, 0.3118], ["Si", 0.125, 0.625, 0.3118], ["Si", 0.375, 0.875, 0.3118], ["Si", 0.625, 0.125, 0.3118], ["Si", 0.875, 0.375, 0.3118], ["Si", 0.625, 0.625, 0.3118], ["Si", 0.875, 0.875, 0.3118], ["Si", 0.0, 0.0, 0.2673], ["Si", 0.25, 0.25, 0.2673], ["Si", 0.0, 0.5, 0.2673], ["Si", 0.25, 0.75, 0.2673], ["Si", 0.5, 0.0, 0.2673], ["Si", 0.75, 0.25, 0.2673], ["Si", 0.5, 0.5, 0.2673], ["Si", 0.75, 0.75, 0.2673], ["Si", 0.125, 0.375, 0.2227], ["Si", 0.375, 0.125, 0.2227], ["Si", 0.125, 0.875, 0.2227], ["Si", 0.375, 0.625, 0.2227], ["Si", 0.625, 0.375, 0.2227], ["Si", 0.875, 0.125, 0.2227], ["Si", 0.625, 0.875, 0.2227], ["Si", 0.875, 0.625, 0.2227], ["Si", 0.0, 0.25, 0.1782], ["Si", 0.25, 0.0, 0.1782], ["Si", 0.0, 0.75, 0.1782], ["Si", 0.25, 0.5, 0.1782], ["Si", 0.5, 0.25, 0.1782], ["Si", 0.75, 0.0, 0.1782], ["Si", 0.5, 0.75, 0.1782], ["Si", 0.75, 0.5, 0.1782], ["Si", 0.125, 0.125, 0.1336], ["Si", 0.375, 0.375, 0.1336], ["Si", 0.125, 0.625, 0.1336], ["Si", 0.375, 0.875, 0.1336], ["Si", 0.625, 0.125, 0.1336], ["Si", 0.875, 0.375, 0.1336], ["Si", 0.625, 0.625, 0.1336], ["Si", 0.875, 0.875, 0.1336], ["Si", 0.9972, 0.0058, 0.086], ["Si", 0.2501, 0.2491, 0.0873], ["Si", 0.0063, 0.4988, 0.0893], ["Si", 0.245, 0.7525, 0.0868], ["Si", 0.5057, 0.9977, 0.0899], ["Si", 0.7512, 0.2497, 0.0871], ["Si", 0.498, 0.508, 0.0892], ["Si", 0.7467, 0.7512, 0.0889], ["Si", 0.1269, 0.3787, 0.0408], ["Si", 0.3932, 0.1293, 0.0461], ["Si", 0.1223, 0.8814, 0.0405], ["Si", 0.3751, 0.6313, 0.0416], ["Si", 0.631, 0.3898, 0.0466], ["Si", 0.8786, 0.1352, 0.0369], ["Si", 0.6231, 0.8748, 0.0416], ["Si", 0.8884, 0.6363, 0.0483], ["Si", 0.976, 0.2965, 0.9918], ["Si", 0.2721, 0.0007, 0.0039], ["Si", 0.9823, 0.7646, 0.9955], ["Si", 0.2845, 0.4748, 0.9987], ["Si", 0.5026, 0.2745, 0.0007], ["Si", 0.769, 0.9811, 0.9977], ["Si", 0.4636, 0.7834, 0.9941], ["Si", 0.7736, 0.509, 0.0051], ["Y", 0.006, 0.6153, 0.8831], ["O", 0.8731, 0.1272, 0.5776], ["O", 0.3763, 0.9455, 0.7563], ["O", 0.3914, 0.8217, 0.8273], ["O", 0.1185, 0.1975, 0.7571], ["Zr", 0.7765, 0.8235, 0.8231], ["O", 0.9986, 0.5842, 0.6197], ["Zr", 0.9708, 0.5544, 0.5518], ["O", 0.2989, 0.5777, 0.6528], ["O", 0.8081, 0.2565, 0.4969], ["Zr", 0.7089, 0.8382, 0.6473], ["Y", 0.1731, 0.4464, 0.6121], ["O", 0.6841, 0.6739, 0.7965], ["O", 0.356, 0.1685, 0.7987], ["O", 0.0276, 0.0313, 0.4881], ["O", 0.4819, 0.6868, 0.5645], ["Y", 0.0426, 0.2058, 0.5382], ["O", 0.6285, 0.1211, 0.4617], ["O", 0.653, 0.8828, 0.8733], ["O", 0.909, 0.9094, 0.629], ["O", 0.6648, 0.6666, 0.6215], ["O", 0.8339, 0.0147, 0.8337], ["O", 0.7073, 0.8742, 0.5712], ["O", 0.3112, 0.2792, 0.8839], ["O", 0.3873, 0.3674, 0.9897], ["O", 0.1081, 0.4298, 0.8726], ["O", 0.6089, 0.3836, 0.7944], ["Y", 0.3874, 0.8771, 0.6785], ["Zr", 0.9414, 0.2816, 0.8819], ["Y", 0.7089, 0.7837, 0.9326], ["O", 0.1451, 0.9672, 0.7394], ["O", 0.9401, 0.3127, 0.8144], ["O", 0.6988, 0.9914, 0.9499], ["Y", 0.565, 0.3421, 0.7244], ["O", 0.4713, 0.5462, 0.4902], ["O", 0.1301, 0.6203, 0.4532], ["Y", 0.9984, 0.3319, 0.7219], ["O", 0.6068, 0.456, 0.6671], ["O", 0.8444, 0.8777, 0.7612], ["Zr", 0.8741, 0.1248, 0.6493], ["O", 0.716, 0.5806, 0.9619], ["Y", 0.9094, 0.9284, 0.5575], ["O", 0.8175, 0.3017, 0.6423], ["Zr", 0.4774, 0.3177, 0.836], ["O", 0.28, 0.7706, 0.4923], ["Y", 0.1989, 0.07, 0.6237], ["O", 0.1658, 0.5768, 0.5511], ["O", 0.5211, 0.8932, 0.6278], ["Zr", 0.236, 0.1219, 0.9036], ["Y", 0.5421, 0.0033, 0.5686], ["O", 0.5738, 0.1458, 0.7355], ["Zr", 0.2858, 0.4818, 0.8865], ["O", 0.3346, 0.0788, 0.6786], ["Y", 0.0465, 0.7627, 0.6537], ["O", 0.0914, 0.7064, 0.7227], ["O", 0.3768, 0.3911, 0.7236], ["Y", 0.9058, 0.6774, 0.745], ["O", 0.063, 0.8982, 0.8204], ["O", 0.6934, 0.7099, 0.4867], ["O", 0.9566, 0.4906, 0.4886], ["O", 0.8475, 0.4791, 0.7312], ["Y", 0.3808, 0.2624, 0.5478], ["O", 0.8961, 0.0937, 0.9083], ["O", 0.5651, 0.1412, 0.8486], ["O", 0.8784, 0.8032, 0.8844], ["Zr", 0.4565, 0.0083, 0.8195], ["Y", 0.1675, 0.3184, 0.8129], ["O", 0.5817, 0.2478, 0.9572], ["Y", 0.4818, 0.5603, 0.6269], ["O", 0.9806, 0.3729, 0.5678], ["O", 0.3729, 0.3543, 0.4636], ["O", 0.8531, 0.4684, 0.8829], ["O", 0.2143, 0.869, 0.6421], ["O", 0.3482, 0.69, 0.7368], ["Y", 0.327, 0.8168, 0.8977], ["O", 0.8383, 0.7153, 0.6785], ["O", 0.5034, 0.7485, 0.9435], ["Zr", 0.2747, 0.101, 0.739], ["O", 0.1563, 0.9296, 0.9084], ["Y", 0.7987, 0.4669, 0.8098], ["O", 0.7671, 0.5118, 0.5669], ["O", 0.3499, 0.0597, 0.5672], ["O", 0.1286, 0.415, 0.6792], ["O", 0.0133, 0.6913, 0.9517], ["Zr", 0.2495, 0.5192, 0.7181], ["Y", 0.7966, 0.5209, 0.6525], ["Zr", 0.9981, 0.9566, 0.8788], ["O", 0.6032, 0.8407, 0.7076], ["O", 0.7164, 0.0222, 0.665], ["O", 0.0301, 0.2766, 0.9433], ["O", 0.5727, 0.2071, 0.5649], ["Y", 0.6705, 0.4038, 0.9226], ["O", 0.8642, 0.8625, 0.9826], ["Y", 0.2458, 0.9792, 0.5134], ["O", 0.2039, 0.2573, 0.583], ["Zr", 0.6962, 0.6877, 0.5526], ["O", 0.3559, 0.8877, 0.98], ["O", 0.8659, 0.8736, 0.4623], ["Zr", 0.7174, 0.0721, 0.8852], ["Zr", 0.3476, 0.6113, 0.5328], ["O", 0.0894, 0.1463, 0.8603], ["O", 0.1235, 0.4559, 0.7625], ["O", 0.5048, 0.4386, 0.8854], ["Y", 0.7601, 0.3007, 0.5674], ["O", 0.2222, 0.6551, 0.8734], ["O", 0.3366, 0.4346, 0.8214], ["Zr", 0.692, 0.0144, 0.7328], ["O", 0.1029, 0.0073, 0.5634], ["O", 0.2308, 0.1893, 0.4929], ["Y", 0.2084, 0.8083, 0.7758], ["O", 0.6142, 0.9291, 0.7906], ["O", 0.4599, 0.9787, 0.4949], ["Y", 0.5186, 0.7546, 0.77], ["O", 0.8862, 0.7237, 0.5482], ["O", 0.3783, 0.4552, 0.5741], ["O", 0.8571, 0.3942, 0.9829], ["O", 0.8536, 0.127, 0.7253], ["O", 0.7513, 0.2601, 0.882], ["O", 0.369, 0.0131, 0.8802], ["O", 0.9147, 0.6469, 0.8166], ["Y", 0.9804, 0.0423, 0.7751], ["O", 0.0466, 0.1532, 0.6623], ["O", 0.2537, 0.5233, 0.9503], ["O", 0.2293, 0.1016, 0.9682]]}, "structure_after_r2scan": {"lattice_angstrom": [[10.88, 0.0, 0.0], [0.0, 10.88, 0.0], [0.0, 0.0, 30.528]], "sites_fractional": [["Si", 0.9691, 0.9732, 0.4441], ["Si", 0.2684, 0.2531, 0.4452], ["Si", 0.0169, 0.5222, 0.4427], ["Si", 0.2303, 0.7247, 0.4441], ["Si", 0.5211, 0.0195, 0.4482], ["Si", 0.7387, 0.2199, 0.4518], ["Si", 0.4647, 0.469, 0.4449], ["Si", 0.7638, 0.7673, 0.4456], ["Si", 0.1219, 0.3677, 0.4035], ["Si", 0.3797, 0.1203, 0.4007], ["Si", 0.123, 0.8734, 0.4022], ["Si", 0.3705, 0.6167, 0.3994], ["Si", 0.6294, 0.3705, 0.4079], ["Si", 0.8685, 0.1198, 0.401], ["Si", 0.6219, 0.8746, 0.4026], ["Si", 0.8733, 0.6279, 0.4005], ["Si", 0.9974, 0.2458, 0.3574], ["Si", 0.2492, 0.9986, 0.3571], ["Si", 0.9994, 0.7494, 0.3557], ["Si", 0.2438, 0.4937, 0.3558], ["Si", 0.504, 0.2526, 0.3578], ["Si", 0.7452, 0.9968, 0.3558], ["Si", 0.4988, 0.7477, 0.3573], ["Si", 0.7468, 0.4977, 0.3585], ["Si", 0.125, 0.125, 0.3118], ["Si", 0.375, 0.375, 0.3118], ["Si", 0.125, 0.625, 0.3118], ["Si", 0.375, 0.875, 0.3118], ["Si", 0.625, 0.125, 0.3118], ["Si", 0.875, 0.375, 0.3118], ["Si", 0.625, 0.625, 0.3118], ["Si", 0.875, 0.875, 0.3118], ["Si", 0.0, 0.0, 0.2673], ["Si", 0.25, 0.25, 0.2673], ["Si", 0.0, 0.5, 0.2673], ["Si", 0.25, 0.75, 0.2673], ["Si", 0.5, 0.0, 0.2673], ["Si", 0.75, 0.25, 0.2673], ["Si", 0.5, 0.5, 0.2673], ["Si", 0.75, 0.75, 0.2673], ["Si", 0.125, 0.375, 0.2227], ["Si", 0.375, 0.125, 0.2227], ["Si", 0.125, 0.875, 0.2227], ["Si", 0.375, 0.625, 0.2227], ["Si", 0.625, 0.375, 0.2227], ["Si", 0.875, 0.125, 0.2227], ["Si", 0.625, 0.875, 0.2227], ["Si", 0.875, 0.625, 0.2227], ["Si", 0.0, 0.25, 0.1782], ["Si", 0.25, 0.0, 0.1782], ["Si", 0.0, 0.75, 0.1782], ["Si", 0.25, 0.5, 0.1782], ["Si", 0.5, 0.25, 0.1782], ["Si", 0.75, 0.0, 0.1782], ["Si", 0.5, 0.75, 0.1782], ["Si", 0.75, 0.5, 0.1782], ["Si", 0.125, 0.125, 0.1336], ["Si", 0.375, 0.375, 0.1336], ["Si", 0.125, 0.625, 0.1336], ["Si", 0.375, 0.875, 0.1336], ["Si", 0.625, 0.125, 0.1336], ["Si", 0.875, 0.375, 0.1336], ["Si", 0.625, 0.625, 0.1336], ["Si", 0.875, 0.875, 0.1336], ["Si", 0.9972, 0.0046, 0.0862], ["Si", 0.2493, 0.2494, 0.0876], ["Si", 0.006, 0.4983, 0.0896], ["Si", 0.245, 0.7527, 0.0871], ["Si", 0.5045, 0.9981, 0.0901], ["Si", 0.7512, 0.2494, 0.0876], ["Si", 0.4973, 0.5084, 0.0896], ["Si", 0.7462, 0.7514, 0.0893], ["Si", 0.1259, 0.3782, 0.0408], ["Si", 0.3909, 0.1292, 0.0467], ["Si", 0.1219, 0.8803, 0.0405], ["Si", 0.3744, 0.6313, 0.0419], ["Si", 0.6299, 0.3891, 0.0479], ["Si", 0.8771, 0.1333, 0.0373], ["Si", 0.6225, 0.8747, 0.0419], ["Si", 0.8869, 0.635, 0.0492], ["Si", 0.9734, 0.2941, 0.9932], ["Si", 0.2723, 0.9995, 0.0042], ["Si", 0.9814, 0.7612, 0.9966], ["Si", 0.2838, 0.4749, 0.9993], ["Si", 0.5013, 0.2743, 0.0026], ["Si", 0.7686, 0.9783, 0.9979], ["Si", 0.4655, 0.7824, 0.9948], ["Si", 0.7714, 0.5074, 0.0064], ["Y", 0.0069, 0.6107, 0.8837], ["O", 0.8737, 0.1207, 0.5778], ["O", 0.3791, 0.9399, 0.7551], ["O", 0.3931, 0.8164, 0.826], ["O", 0.118, 0.1907, 0.7573], ["Zr", 0.7798, 0.8139, 0.823], ["O", 0.9992, 0.5769, 0.6199], ["Zr", 0.9716, 0.5474, 0.5518], ["O", 0.2991, 0.5676, 0.653], ["O", 0.8065, 0.2527, 0.4974], ["Zr", 0.7119, 0.8322, 0.6468], ["Y", 0.1715, 0.4389, 0.6124], ["O", 0.6825, 0.6647, 0.7991], ["O", 0.3559, 0.162, 0.7984], ["O", 0.0269, 0.0281, 0.489], ["O", 0.4813, 0.6795, 0.5657], ["Y", 0.0429, 0.199, 0.5384], ["O", 0.6276, 0.1196, 0.4628], ["O", 0.6576, 0.8759, 0.8733], ["O", 0.9101, 0.9027, 0.6285], ["O", 0.6647, 0.6603, 0.6223], ["O", 0.8384, 0.0062, 0.833], ["O", 0.7084, 0.867, 0.5718], ["O", 0.3137, 0.2737, 0.8841], ["O", 0.3864, 0.3669, 0.9914], ["O", 0.109, 0.4228, 0.8733], ["O", 0.6079, 0.3763, 0.7934], ["Y", 0.3919, 0.8761, 0.6784], ["Zr", 0.9431, 0.2772, 0.882], ["Y", 0.711, 0.7786, 0.9329], ["O", 0.1483, 0.9608, 0.7392], ["O", 0.9401, 0.3095, 0.8146], ["O", 0.7005, 0.9881, 0.9496], ["Y", 0.5629, 0.3317, 0.7239], ["O", 0.4751, 0.5424, 0.491], ["O", 0.1282, 0.6192, 0.4552], ["Y", 0.9964, 0.325, 0.7225], ["O", 0.607, 0.4492, 0.6679], ["O", 0.847, 0.8681, 0.7609], ["Zr", 0.8757, 0.1173, 0.6492], ["O", 0.7143, 0.5761, 0.9626], ["Y", 0.9105, 0.9218, 0.5566], ["O", 0.8198, 0.2949, 0.6433], ["Zr", 0.4787, 0.3119, 0.8359], ["O", 0.2791, 0.7667, 0.4937], ["Y", 0.2007, 0.063, 0.6236], ["O", 0.1655, 0.5701, 0.5516], ["O", 0.5242, 0.8902, 0.6277], ["Zr", 0.2406, 0.1147, 0.9026], ["Y", 0.5429, 0.9979, 0.5679], ["O", 0.5758, 0.1355, 0.7374], ["Zr", 0.2865, 0.4753, 0.8866], ["O", 0.3365, 0.0754, 0.6783], ["Y", 0.0496, 0.7558, 0.6527], ["O", 0.0978, 0.6979, 0.7216], ["O", 0.3736, 0.3799, 0.7235], ["Y", 0.9134, 0.6691, 0.7447], ["O", 0.0672, 0.8884, 0.8197], ["O", 0.6941, 0.7082, 0.4874], ["O", 0.9574, 0.4849, 0.4887], ["O", 0.8481, 0.4739, 0.7319], ["Y", 0.3809, 0.2558, 0.5477], ["O", 0.8987, 0.0854, 0.9077], ["O", 0.5682, 0.1345, 0.8478], ["O", 0.8827, 0.7972, 0.8845], ["Zr", 0.4598, 0.0032, 0.818], ["Y", 0.1674, 0.3129, 0.8128], ["O", 0.5793, 0.2457, 0.959], ["Y", 0.4817, 0.5515, 0.627], ["O", 0.9802, 0.3661, 0.5683], ["O", 0.3732, 0.3533, 0.4641], ["O", 0.854, 0.4641, 0.883], ["O", 0.2174, 0.8634, 0.643], ["O", 0.3509, 0.679, 0.7377], ["Y", 0.3303, 0.8112, 0.8968], ["O", 0.8421, 0.7089, 0.6786], ["O", 0.5052, 0.7472, 0.9443], ["Zr", 0.2753, 0.0967, 0.7387], ["O", 0.1598, 0.923, 0.9076], ["Y", 0.7963, 0.4631, 0.8102], ["O", 0.7661, 0.505, 0.5681], ["O", 0.3503, 0.0531, 0.5675], ["O", 0.1242, 0.4102, 0.6795], ["O", 0.0117, 0.6872, 0.9526], ["Zr", 0.2487, 0.5126, 0.7179], ["Y", 0.797, 0.5151, 0.6527], ["Zr", 0.0014, 0.9502, 0.878], ["O", 0.6057, 0.8324, 0.7075], ["O", 0.7191, 0.0151, 0.6656], ["O", 0.0241, 0.2749, 0.9442], ["O", 0.5724, 0.2016, 0.5657], ["Y", 0.6718, 0.3966, 0.924], ["O", 0.8635, 0.8592, 0.9839], ["Y", 0.2463, 0.9742, 0.5128], ["O", 0.2041, 0.2501, 0.5835], ["Zr", 0.6969, 0.681, 0.5529], ["O", 0.3573, 0.8863, 0.9814], ["O", 0.8662, 0.872, 0.4639], ["Zr", 0.7211, 0.0648, 0.8844], ["Zr", 0.3484, 0.6048, 0.533], ["O", 0.0921, 0.1413, 0.8605], ["O", 0.1222, 0.4507, 0.7627], ["O", 0.5082, 0.4305, 0.8852], ["Y", 0.7608, 0.2942, 0.5676], ["O", 0.2237, 0.649, 0.8733], ["O", 0.337, 0.4281, 0.8216], ["Zr", 0.6955, 0.0049, 0.733], ["O", 0.1039, 0.999, 0.5639], ["O", 0.2319, 0.1866, 0.4929], ["Y", 0.2142, 0.8026, 0.7753], ["O", 0.6171, 0.9199, 0.7907], ["O", 0.4586, 0.9771, 0.4944], ["Y", 0.5209, 0.7456, 0.7699], ["O", 0.8863, 0.7165, 0.5492], ["O", 0.3781, 0.448, 0.5743], ["O", 0.8541, 0.3912, 0.9851], ["O", 0.8556, 0.1186, 0.7256], ["O", 0.7537, 0.2538, 0.8836], ["O", 0.3733, 0.0065, 0.8791], ["O", 0.9139, 0.6427, 0.8167], ["Y", 0.9834, 0.0325, 0.7743], ["O", 0.048, 0.1437, 0.6625], ["O", 0.2555, 0.5213, 0.9502], ["O", 0.2307, 0.0972, 0.9671]]}, "definitions": "The barrier for holes is the channel's valence edge less the insulator's, and that for electrons is the insulator's conduction edge less the channel's. By our own rule, the glass's valence edge passes over one filled level for every 20 anions, which in oxides usually puts it 0.2 to 0.7 eV under the highest, and with nitrogen can put it further. Its conduction edge passes over up to as many empty levels that are spread over fewer than ten atoms.", "run_times": ["r²SCAN and HSE06 on the channel's crystal in our DFT code (8 atoms): 26 s on 16 vCPUs (Intel Xeon).", "melt, quench and vibrations of the glass with PET-MAD, 6 runs (100 atoms): 1,414 to 1,990 s each on 4 vCPUs (AMD EPYC).", "r²SCAN relaxation of the glass in our DFT code, 6 runs (100 atoms): 198 to 527 s each on 16 vCPUs (AMD EPYC, Intel Xeon).", "levels of the glass in our DFT code, once with HSE06 and twice with dielectric-dependent PBE0, 6 runs (100 atoms): 188 to 588 s each on 16 vCPUs (AMD EPYC, Intel Xeon).", "melt and quench of the insulator on the channel with PET-MAD, 10 runs (212 atoms): 784 to 1,228 s each on 16 vCPUs (AMD EPYC, Intel Xeon).", "r²SCAN relaxation of the stack in our DFT code, 10 runs (212 atoms): 115 to 446 s each on 16 vCPUs (AMD EPYC, Intel Xeon)."]}